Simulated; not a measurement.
{"formula": "NaCaZnScSi4O12", "space_group": "C2", "property": "effective masses", "method": {"name": "r²SCAN without spin–orbit coupling or phonons, as the bare bands' conductivity masses, averaged over each edge's carriers at 300 K", "program": "The DFT code and BoltzTraP2 26.3.1", "known_error": "We have no test on bands as narrow as its holes', whose masses depend strongly on the functional, and whose real carriers often hop as small polarons, while in our tests the electrons' masses of 12 semiconductors were 8% off HSE06's."}, "notes": ["A carrier's mass is the harmonic mean over directions.", "The distance to the next band is the least at one k-point, among the states within 0.1 eV of the edge.", "Coordinates of k are in the reciprocal axes of the conventional cell.", "The remaining notes are on the crystal's structure and ground state.", "The gap in r²SCAN is typically 20 to 30% too narrow, by our tests."], "structure": {"cell": {"a": 9.832, "b": 8.977, "c": 5.295, "beta": 106.19}, "sites": [["Na", "2a", 0, -0.0004, 0], ["Ca", "2b", 0, 0.3959, 0.5], ["Zn", "2a", 0, 0.5994, 0], ["Sc", "2b", 0, 0.7975, 0.5], ["Si", "4c", 0.2111, 0.1075, 0.511], ["Si", "4c", 0.2112, 0.2887, 0.0131], ["O", "4c", 0.1176, 0.6108, 0.4011], ["O", "4c", 0.1183, 0.7808, 0.8939], ["O", "4c", 0.1379, 0.4462, 0.9278], ["O", "4c", 0.1411, 0.9477, 0.4368], ["O", "4c", 0.149, 0.2151, 0.2473], ["O", "4c", 0.1505, 0.1859, 0.7408]], "relaxed_in": "r²SCAN", "starting_structure": "a calculated one from the Materials Project"}, "values": {"electron_mass_mₑ": 0.47, "electron_masses_by_direction_mₑ": {"at 20° from [10−1]": 0.45, "along b": 0.48, "at 15° from [101]": 0.5}, "electron_density_of_states_mass_mₑ": 0.46, "effective_density_of_conduction_states_at_300_K_per_cm3": 7.9e+18, "conduction_bottom_at": "Γ", "distance_to_the_next_conduction_band_eV": 0.29, "hole_mass_mₑ": 4.7, "hole_masses_by_direction_mₑ": {"at 2° from a": 3.3, "along b": 4.2, "at 2° from the normal to the ab plane": 9.8}, "hole_density_of_states_mass_mₑ": 6.6, "effective_density_of_valence_states_at_300_K_per_cm3": 4.2e+20, "valence_top_at": "near k = (0, 0.67, 0)", "distance_to_the_next_valence_band_eV": 0.22}, "ground_state": {"method": "r²SCAN", "program": "dft", "energy_above_hull_meV_per_atom": 4, "magnetic_order": "none"}, "run_times": {"this_property": ["r²SCAN single point with band energies, 5 runs (20 atoms, 45 k-points): from 8 s (bands at 84 k-points) to 35 s (bands at 320 k-points) on 16 vCPUs, summing to 2.2 min.", "r²SCAN single point with band energies (20 atoms, 45 k-points, bands at 1 k-point): 14 s on 4 vCPUs (AMD EPYC).", "BoltzTraP2, band interpolation and Boltzmann transport (20 atoms, 7 bands, 484 irreducible k-points): 10 s on 4 vCPUs (AMD EPYC).", "Together these used 37 vCPU-minutes."]}}